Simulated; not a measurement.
{"series": "A molecule breaks one of a surface atom's bonds (the etchant: HF; the proton's relay: NH₃; the surface: amorphous SiO₂ with 4.1 F per nm²; the site: 1; the atom's end groups at first: F; the kind of bond: one to the solid; the earlier steps' gas: HF)", "what_changes": "the number of earlier steps on that atom", "about": "These values are gathered from the members' own records, and the series may have further members that aren't given here. A pair of members is compared in the methods that have both. The methods disagree on it if two put it in opposite orders, each by more than any stated margin, and it's otherwise too close to tell if one is within that margin. Signs are counted likewise. A percentage is null where the mean size is within the margin. Agreement between methods doesn't show that they're right.", "quantities": [{"quantity": "the barrier from the lowest earlier minimum on the surface to the saddle, in eV", "methods_and_checks": ["Plane-wave PAW DFT on slabs in VASP 6.6.1, with no zero-point terms. A learned potential proposed the structures, r²SCAN+rVV10 converged them, and any other method is a single point on those. Where 17 saddles from the same search were set against experiments, mostly for small molecules on silicon and metals, r²SCAN+rVV10's energy from the gas was off by 0.38 eV on average (70% of their mean size), and too low in 16. Against seven measured activation energies of eliminations from silanes, halodisilanes and germanes in the gas, r²SCAN+rVV10 with zero-point terms was off by 0.18 eV on average (8%), and missed our mark on the changes between like reactions (0.28 eV off, or about 100% of their mean size). On those molecules ωB97M-V (7%) and CCSD(T) (5%) met our marks. The highest step of one atom's removal didn't predict the measured activation energies of eight whole etches of Si and SiO₂, and missed our mark. Three of those, all by halogens or their atoms, had a stage for which no path to a stable product was found, and the other five were off by 0.8 eV on average (about 80%). These checks, and any counts of repeated searches, are from calculations in our DFT code, another code. The quickest 26 of 28 steps that were searched afresh in both codes had the same sort of outcome, though in one a search found only a part of the path. Their r²SCAN+rVV10 barriers and other energies differed by a mean 0.018 eV (under 2%), and by at most 0.05 eV but for two reaction energies (0.13 and 0.28 eV), whose searches probably found different products. The other 2 weren't compared. RPBE has no dispersion term, so can put a state that dispersion binds, as it does a large adsorbed molecule, far too high. The methods' agreement is therefore also counted without it. A value “on a cluster” is a hybrid's on the slab, corrected to the named method on a cluster that is cut from it, and so isn't independent of that hybrid's."], "members": [{"member": "0, (*O)₃SiF, bond to *O (a back bond)", "note": "Its own record lists a doubt.", "r²SCAN+rVV10": 0.46, "CCSD(T) on a cluster": 0.43, "HSE06-D3(BJ)": 0.41, "rev-vdW-DF2": 0.41, "RPBE": 0.15, "ωB97M-V on a cluster": 0.39}, {"member": "1, (*O)₂SiF₂, bond to *O (a back bond)", "note": "Its own record lists a doubt.", "r²SCAN+rVV10": 0.32, "CCSD(T) on a cluster": 0.35, "HSE06-D3(BJ)": 0.29, "rev-vdW-DF2": 0.28, "RPBE": 0.3, "ωB97M-V on a cluster": 0.37}, {"member": "2, (*O)SiF₃, bond to *O (a back bond)", "note": "Only a later part of the step has a saddle. In its adsorbed complex a proton is shared or has passed to a base."}], "agreement": {"margin": 0.03, "all methods but CCSD(T) on a cluster and RPBE and ωB97M-V on a cluster": {"on_each_member's_sign": {"agree": 2, "disagree": 0}, "on_each_pair's_order": {"agree": 1, "disagree": 0}}, "all methods": {"on_each_member's_sign": {"agree": 2, "disagree": 0}, "on_each_pair's_order": {"agree": 0, "disagree": 1}}, "HSE06-D3(BJ) against r²SCAN+rVV10": {"on_each_member's_sign": {"agree": 2, "disagree": 0}, "on_each_pair's_order": {"agree": 1, "disagree": 0}, "mean_difference": -0.04, "mean_absolute_difference_as_percent_of_the_mean_size": 10.3, "mean_absolute_difference_in_changes_between_members_as_percent_of_their_mean_size": 14.3}, "rev-vdW-DF2 against r²SCAN+rVV10": {"on_each_member's_sign": {"agree": 2, "disagree": 0}, "on_each_pair's_order": {"agree": 1, "disagree": 0}, "mean_difference": -0.045, "mean_absolute_difference_as_percent_of_the_mean_size": 11.5, "mean_absolute_difference_in_changes_between_members_as_percent_of_their_mean_size": 7.1}, "CCSD(T) on a cluster against r²SCAN+rVV10": {"on_each_member's_sign": {"agree": 2, "disagree": 0}, "on_each_pair's_order": {"agree": 1, "disagree": 0}, "mean_difference": 0.0, "mean_absolute_difference_as_percent_of_the_mean_size": 7.7, "mean_absolute_difference_in_changes_between_members_as_percent_of_their_mean_size": 42.9}, "RPBE against r²SCAN+rVV10": {"on_each_member's_sign": {"agree": 2, "disagree": 0}, "on_each_pair's_order": {"agree": 0, "disagree": 1}, "mean_difference": -0.165, "mean_absolute_difference_as_percent_of_the_mean_size": 42.3, "mean_absolute_difference_in_changes_between_members_as_percent_of_their_mean_size": 207.1}, "ωB97M-V on a cluster against r²SCAN+rVV10": {"on_each_member's_sign": {"agree": 2, "disagree": 0}, "on_each_pair's_order": {"agree": 0, "disagree": 0, "too_close_to_tell": 1}, "mean_difference": -0.01, "mean_absolute_difference_as_percent_of_the_mean_size": 15.4, "mean_absolute_difference_in_changes_between_members_as_percent_of_their_mean_size": 85.7}}}, {"quantity": "the largest rise on the whole way from the reactants to the products, any desorption included, in eV", "methods_and_checks": ["Plane-wave PAW DFT on slabs in VASP 6.6.1, with no zero-point terms. A learned potential proposed the structures, r²SCAN+rVV10 converged them, and any other method is a single point on those. Where 17 saddles from the same search were set against experiments, mostly for small molecules on silicon and metals, r²SCAN+rVV10's energy from the gas was off by 0.38 eV on average (70% of their mean size), and too low in 16. Against seven measured activation energies of eliminations from silanes, halodisilanes and germanes in the gas, r²SCAN+rVV10 with zero-point terms was off by 0.18 eV on average (8%), and missed our mark on the changes between like reactions (0.28 eV off, or about 100% of their mean size). On those molecules ωB97M-V (7%) and CCSD(T) (5%) met our marks. The highest step of one atom's removal didn't predict the measured activation energies of eight whole etches of Si and SiO₂, and missed our mark. Three of those, all by halogens or their atoms, had a stage for which no path to a stable product was found, and the other five were off by 0.8 eV on average (about 80%). These checks, and any counts of repeated searches, are from calculations in our DFT code, another code. The quickest 26 of 28 steps that were searched afresh in both codes had the same sort of outcome, though in one a search found only a part of the path. Their r²SCAN+rVV10 barriers and other energies differed by a mean 0.018 eV (under 2%), and by at most 0.05 eV but for two reaction energies (0.13 and 0.28 eV), whose searches probably found different products. The other 2 weren't compared. RPBE has no dispersion term, so can put a state that dispersion binds, as it does a large adsorbed molecule, far too high. The methods' agreement is therefore also counted without it. A value “on a cluster” is a hybrid's on the slab, corrected to the named method on a cluster that is cut from it, and so isn't independent of that hybrid's."], "members": [{"member": "0, (*O)₃SiF, bond to *O (a back bond)", "note": "Its own record lists a doubt. It includes the relay's own desorption.", "r²SCAN+rVV10": 0.84, "CCSD(T) on a cluster": 0.75, "HSE06-D3(BJ)": 0.84, "rev-vdW-DF2": 0.83, "RPBE": 0.37, "ωB97M-V on a cluster": 0.76}, {"member": "1, (*O)₂SiF₂, bond to *O (a back bond)", "note": "Its own record lists a doubt. It includes the relay's own desorption.", "r²SCAN+rVV10": 0.92, "CCSD(T) on a cluster": 0.7, "HSE06-D3(BJ)": 0.8, "rev-vdW-DF2": 0.84, "RPBE": 0.3, "ωB97M-V on a cluster": 0.8}, {"member": "2, (*O)SiF₃, bond to *O (a back bond)", "note": "Only a later part of the step has a saddle. In its adsorbed complex a proton is shared or has passed to a base."}], "agreement": {"margin": 0.03, "all methods but CCSD(T) on a cluster and RPBE and ωB97M-V on a cluster": {"on_each_member's_sign": {"agree": 2, "disagree": 0}, "on_each_pair's_order": {"agree": 0, "disagree": 1}}, "all methods": {"on_each_member's_sign": {"agree": 2, "disagree": 0}, "on_each_pair's_order": {"agree": 0, "disagree": 1}}, "HSE06-D3(BJ) against r²SCAN+rVV10": {"on_each_member's_sign": {"agree": 2, "disagree": 0}, "on_each_pair's_order": {"agree": 0, "disagree": 1}, "mean_difference": -0.06, "mean_absolute_difference_as_percent_of_the_mean_size": 6.8, "mean_absolute_difference_in_changes_between_members_as_percent_of_their_mean_size": 150.0}, "rev-vdW-DF2 against r²SCAN+rVV10": {"on_each_member's_sign": {"agree": 2, "disagree": 0}, "on_each_pair's_order": {"agree": 0, "disagree": 0, "too_close_to_tell": 1}, "mean_difference": -0.045, "mean_absolute_difference_as_percent_of_the_mean_size": 5.1, "mean_absolute_difference_in_changes_between_members_as_percent_of_their_mean_size": 87.5}, "CCSD(T) on a cluster against r²SCAN+rVV10": {"on_each_member's_sign": {"agree": 2, "disagree": 0}, "on_each_pair's_order": {"agree": 0, "disagree": 1}, "mean_difference": -0.155, "mean_absolute_difference_as_percent_of_the_mean_size": 17.6, "mean_absolute_difference_in_changes_between_members_as_percent_of_their_mean_size": 162.5}, "RPBE against r²SCAN+rVV10": {"on_each_member's_sign": {"agree": 2, "disagree": 0}, "on_each_pair's_order": {"agree": 0, "disagree": 1}, "mean_difference": -0.545, "mean_absolute_difference_as_percent_of_the_mean_size": 61.9, "mean_absolute_difference_in_changes_between_members_as_percent_of_their_mean_size": 187.5}, "ωB97M-V on a cluster against r²SCAN+rVV10": {"on_each_member's_sign": {"agree": 2, "disagree": 0}, "on_each_pair's_order": {"agree": 1, "disagree": 0}, "mean_difference": -0.1, "mean_absolute_difference_as_percent_of_the_mean_size": 11.4, "mean_absolute_difference_in_changes_between_members_as_percent_of_their_mean_size": 50.0}}}, {"quantity": "the saddle's energy from the gas, in eV", "methods_and_checks": ["Plane-wave PAW DFT on slabs in VASP 6.6.1, with no zero-point terms. A learned potential proposed the structures, r²SCAN+rVV10 converged them, and any other method is a single point on those. Where 17 saddles from the same search were set against experiments, mostly for small molecules on silicon and metals, r²SCAN+rVV10's energy from the gas was off by 0.38 eV on average (70% of their mean size), and too low in 16. Against seven measured activation energies of eliminations from silanes, halodisilanes and germanes in the gas, r²SCAN+rVV10 with zero-point terms was off by 0.18 eV on average (8%), and missed our mark on the changes between like reactions (0.28 eV off, or about 100% of their mean size). On those molecules ωB97M-V (7%) and CCSD(T) (5%) met our marks. The highest step of one atom's removal didn't predict the measured activation energies of eight whole etches of Si and SiO₂, and missed our mark. Three of those, all by halogens or their atoms, had a stage for which no path to a stable product was found, and the other five were off by 0.8 eV on average (about 80%). These checks, and any counts of repeated searches, are from calculations in our DFT code, another code. The quickest 26 of 28 steps that were searched afresh in both codes had the same sort of outcome, though in one a search found only a part of the path. Their r²SCAN+rVV10 barriers and other energies differed by a mean 0.018 eV (under 2%), and by at most 0.05 eV but for two reaction energies (0.13 and 0.28 eV), whose searches probably found different products. The other 2 weren't compared. RPBE has no dispersion term, so can put a state that dispersion binds, as it does a large adsorbed molecule, far too high. The methods' agreement is therefore also counted without it. A value “on a cluster” is a hybrid's on the slab, corrected to the named method on a cluster that is cut from it, and so isn't independent of that hybrid's."], "members": [{"member": "0, (*O)₃SiF, bond to *O (a back bond)", "note": "Its own record lists a doubt.", "r²SCAN+rVV10": -0.95, "CCSD(T) on a cluster": -0.65, "HSE06-D3(BJ)": -0.81, "rev-vdW-DF2": -0.86, "RPBE": -0.08, "ωB97M-V on a cluster": -0.78}, {"member": "1, (*O)₂SiF₂, bond to *O (a back bond)", "note": "Its own record lists a doubt.", "r²SCAN+rVV10": -1.23, "CCSD(T) on a cluster": -0.77, "HSE06-D3(BJ)": -0.94, "rev-vdW-DF2": -1.04, "RPBE": -0.1, "ωB97M-V on a cluster": -0.93}, {"member": "2, (*O)SiF₃, bond to *O (a back bond)", "note": "Only a later part of the step has a saddle. In its adsorbed complex a proton is shared or has passed to a base."}], "agreement": {"margin": 0.03, "all methods but CCSD(T) on a cluster and RPBE and ωB97M-V on a cluster": {"on_each_member's_sign": {"agree": 2, "disagree": 0}, "on_each_pair's_order": {"agree": 1, "disagree": 0}}, "all methods": {"on_each_member's_sign": {"agree": 2, "disagree": 0}, "on_each_pair's_order": {"agree": 0, "disagree": 0, "too_close_to_tell": 1}}, "HSE06-D3(BJ) against r²SCAN+rVV10": {"on_each_member's_sign": {"agree": 2, "disagree": 0}, "on_each_pair's_order": {"agree": 1, "disagree": 0}, "mean_difference": 0.215, "mean_absolute_difference_as_percent_of_the_mean_size": 19.7, "mean_absolute_difference_in_changes_between_members_as_percent_of_their_mean_size": 53.6}, "rev-vdW-DF2 against r²SCAN+rVV10": {"on_each_member's_sign": {"agree": 2, "disagree": 0}, "on_each_pair's_order": {"agree": 1, "disagree": 0}, "mean_difference": 0.14, "mean_absolute_difference_as_percent_of_the_mean_size": 12.8, "mean_absolute_difference_in_changes_between_members_as_percent_of_their_mean_size": 35.7}, "CCSD(T) on a cluster against r²SCAN+rVV10": {"on_each_member's_sign": {"agree": 2, "disagree": 0}, "on_each_pair's_order": {"agree": 1, "disagree": 0}, "mean_difference": 0.38, "mean_absolute_difference_as_percent_of_the_mean_size": 34.9, "mean_absolute_difference_in_changes_between_members_as_percent_of_their_mean_size": 57.1}, "RPBE against r²SCAN+rVV10": {"on_each_member's_sign": {"agree": 2, "disagree": 0}, "on_each_pair's_order": {"agree": 0, "disagree": 0, "too_close_to_tell": 1}, "mean_difference": 1.0, "mean_absolute_difference_as_percent_of_the_mean_size": 91.7, "mean_absolute_difference_in_changes_between_members_as_percent_of_their_mean_size": 92.9}, "ωB97M-V on a cluster against r²SCAN+rVV10": {"on_each_member's_sign": {"agree": 2, "disagree": 0}, "on_each_pair's_order": {"agree": 1, "disagree": 0}, "mean_difference": 0.235, "mean_absolute_difference_as_percent_of_the_mean_size": 21.6, "mean_absolute_difference_in_changes_between_members_as_percent_of_their_mean_size": 46.4}}}, {"quantity": "the adsorption energy, in eV", "methods_and_checks": ["Plane-wave PAW DFT on slabs in VASP 6.6.1, with no zero-point terms. A learned potential proposed the structures, r²SCAN+rVV10 converged them, and any other method is a single point on those. Where 17 saddles from the same search were set against experiments, mostly for small molecules on silicon and metals, r²SCAN+rVV10's energy from the gas was off by 0.38 eV on average (70% of their mean size), and too low in 16. Against seven measured activation energies of eliminations from silanes, halodisilanes and germanes in the gas, r²SCAN+rVV10 with zero-point terms was off by 0.18 eV on average (8%), and missed our mark on the changes between like reactions (0.28 eV off, or about 100% of their mean size). On those molecules ωB97M-V (7%) and CCSD(T) (5%) met our marks. The highest step of one atom's removal didn't predict the measured activation energies of eight whole etches of Si and SiO₂, and missed our mark. Three of those, all by halogens or their atoms, had a stage for which no path to a stable product was found, and the other five were off by 0.8 eV on average (about 80%). These checks, and any counts of repeated searches, are from calculations in our DFT code, another code. The quickest 26 of 28 steps that were searched afresh in both codes had the same sort of outcome, though in one a search found only a part of the path. Their r²SCAN+rVV10 barriers and other energies differed by a mean 0.018 eV (under 2%), and by at most 0.05 eV but for two reaction energies (0.13 and 0.28 eV), whose searches probably found different products. The other 2 weren't compared. RPBE has no dispersion term, so can put a state that dispersion binds, as it does a large adsorbed molecule, far too high. The methods' agreement is therefore also counted without it. A value “on a cluster” is a hybrid's on the slab, corrected to the named method on a cluster that is cut from it, and so isn't independent of that hybrid's."], "members": [{"member": "0, (*O)₃SiF, bond to *O (a back bond)", "note": "Its own record lists a doubt.", "r²SCAN+rVV10": -1.41, "CCSD(T) on a cluster": -1.08, "HSE06-D3(BJ)": -1.22, "rev-vdW-DF2": -1.27, "RPBE": -0.23, "ωB97M-V on a cluster": -1.17}, {"member": "1, (*O)₂SiF₂, bond to *O (a back bond)", "note": "Its own record lists a doubt.", "r²SCAN+rVV10": -1.32, "CCSD(T) on a cluster": -0.98, "HSE06-D3(BJ)": -1.11, "rev-vdW-DF2": -1.16, "RPBE": -0.41, "ωB97M-V on a cluster": -1.06}, {"member": "2, (*O)SiF₃, bond to *O (a back bond)", "note": "Its own record lists a doubt. Its path starts with one bond already parted, for which no saddle was located. In its adsorbed complex a proton is shared or has passed to a base.", "r²SCAN+rVV10": -1.5, "CCSD(T) on a cluster": -1.2, "HSE06-D3(BJ)": -1.37, "rev-vdW-DF2": -1.45, "RPBE": -0.78, "ωB97M-V on a cluster": -1.34}], "agreement": {"margin": 0.03, "all methods but CCSD(T) on a cluster and RPBE and ωB97M-V on a cluster": {"on_each_member's_sign": {"agree": 3, "disagree": 0}, "on_each_pair's_order": {"agree": 3, "disagree": 0}}, "all methods": {"on_each_member's_sign": {"agree": 3, "disagree": 0}, "on_each_pair's_order": {"agree": 2, "disagree": 1}}, "HSE06-D3(BJ) against r²SCAN+rVV10": {"on_each_member's_sign": {"agree": 3, "disagree": 0}, "on_each_pair's_order": {"agree": 3, "disagree": 0}, "mean_difference": 0.177, "mean_absolute_difference_as_percent_of_the_mean_size": 12.5, "mean_absolute_difference_in_changes_between_members_as_percent_of_their_mean_size": 44.4}, "rev-vdW-DF2 against r²SCAN+rVV10": {"on_each_member's_sign": {"agree": 3, "disagree": 0}, "on_each_pair's_order": {"agree": 3, "disagree": 0}, "mean_difference": 0.117, "mean_absolute_difference_as_percent_of_the_mean_size": 8.3, "mean_absolute_difference_in_changes_between_members_as_percent_of_their_mean_size": 61.1}, "CCSD(T) on a cluster against r²SCAN+rVV10": {"on_each_member's_sign": {"agree": 3, "disagree": 0}, "on_each_pair's_order": {"agree": 3, "disagree": 0}, "mean_difference": 0.323, "mean_absolute_difference_as_percent_of_the_mean_size": 22.9, "mean_absolute_difference_in_changes_between_members_as_percent_of_their_mean_size": 22.2}, "RPBE against r²SCAN+rVV10": {"on_each_member's_sign": {"agree": 3, "disagree": 0}, "on_each_pair's_order": {"agree": 2, "disagree": 1}, "mean_difference": 0.937, "mean_absolute_difference_as_percent_of_the_mean_size": 66.4, "mean_absolute_difference_in_changes_between_members_as_percent_of_their_mean_size": 255.6}, "ωB97M-V on a cluster against r²SCAN+rVV10": {"on_each_member's_sign": {"agree": 3, "disagree": 0}, "on_each_pair's_order": {"agree": 3, "disagree": 0}, "mean_difference": 0.22, "mean_absolute_difference_as_percent_of_the_mean_size": 15.6, "mean_absolute_difference_in_changes_between_members_as_percent_of_their_mean_size": 55.6}}}, {"quantity": "the reaction energy, in eV", "methods_and_checks": ["Plane-wave PAW DFT on slabs in VASP 6.6.1, with no zero-point terms. A learned potential proposed the structures, r²SCAN+rVV10 converged them, and any other method is a single point on those. Where 17 saddles from the same search were set against experiments, mostly for small molecules on silicon and metals, r²SCAN+rVV10's energy from the gas was off by 0.38 eV on average (70% of their mean size), and too low in 16. Against seven measured activation energies of eliminations from silanes, halodisilanes and germanes in the gas, r²SCAN+rVV10 with zero-point terms was off by 0.18 eV on average (8%), and missed our mark on the changes between like reactions (0.28 eV off, or about 100% of their mean size). On those molecules ωB97M-V (7%) and CCSD(T) (5%) met our marks. The highest step of one atom's removal didn't predict the measured activation energies of eight whole etches of Si and SiO₂, and missed our mark. Three of those, all by halogens or their atoms, had a stage for which no path to a stable product was found, and the other five were off by 0.8 eV on average (about 80%). These checks, and any counts of repeated searches, are from calculations in our DFT code, another code. The quickest 26 of 28 steps that were searched afresh in both codes had the same sort of outcome, though in one a search found only a part of the path. Their r²SCAN+rVV10 barriers and other energies differed by a mean 0.018 eV (under 2%), and by at most 0.05 eV but for two reaction energies (0.13 and 0.28 eV), whose searches probably found different products. The other 2 weren't compared. RPBE has no dispersion term, so can put a state that dispersion binds, as it does a large adsorbed molecule, far too high. The methods' agreement is therefore also counted without it. A value “on a cluster” is a hybrid's on the slab, corrected to the named method on a cluster that is cut from it, and so isn't independent of that hybrid's."], "members": [{"member": "0, (*O)₃SiF, bond to *O (a back bond)", "note": "Its own record lists a doubt. It's to the lowest product found, which is at another bond or site than the path. The path's own is -1.23 eV in r²SCAN+rVV10.", "r²SCAN+rVV10": -1.33, "HSE06-D3(BJ)": -1.34, "rev-vdW-DF2": -1.28, "RPBE": -1.31}, {"member": "1, (*O)₂SiF₂, bond to *O (a back bond)", "note": "Its own record lists a doubt.", "r²SCAN+rVV10": -0.73, "CCSD(T) on a cluster": -0.6, "HSE06-D3(BJ)": -0.6, "rev-vdW-DF2": -0.63, "RPBE": -0.23, "ωB97M-V on a cluster": -0.64}, {"member": "2, (*O)SiF₃, bond to *O (a back bond)", "note": "Its own record lists a doubt. In its adsorbed complex a proton is shared or has passed to a base.", "r²SCAN+rVV10": -0.03, "CCSD(T) on a cluster": 0.01, "HSE06-D3(BJ)": 0.02, "rev-vdW-DF2": -0.11, "RPBE": -0.66, "ωB97M-V on a cluster": 0.0}], "agreement": {"margin": 0.03, "all methods but RPBE and CCSD(T) on a cluster and ωB97M-V on a cluster": {"on_each_member's_sign": {"agree": 2, "disagree": 0, "too_close_to_tell": 1}, "on_each_pair's_order": {"agree": 3, "disagree": 0}}, "all methods": {"on_each_member's_sign": {"agree": 2, "disagree": 0, "too_close_to_tell": 1}, "on_each_pair's_order": {"agree": 2, "disagree": 1}}, "HSE06-D3(BJ) against r²SCAN+rVV10": {"on_each_member's_sign": {"agree": 2, "disagree": 0, "too_close_to_tell": 1}, "on_each_pair's_order": {"agree": 3, "disagree": 0}, "mean_difference": 0.0567, "mean_absolute_difference_as_percent_of_the_mean_size": 9.1, "mean_absolute_difference_in_changes_between_members_as_percent_of_their_mean_size": 10.8}, "rev-vdW-DF2 against r²SCAN+rVV10": {"on_each_member's_sign": {"agree": 2, "disagree": 0, "too_close_to_tell": 1}, "on_each_pair's_order": {"agree": 3, "disagree": 0}, "mean_difference": 0.0233, "mean_absolute_difference_as_percent_of_the_mean_size": 11.0, "mean_absolute_difference_in_changes_between_members_as_percent_of_their_mean_size": 13.8}, "RPBE against r²SCAN+rVV10": {"on_each_member's_sign": {"agree": 2, "disagree": 0, "too_close_to_tell": 1}, "on_each_pair's_order": {"agree": 2, "disagree": 1}, "mean_difference": -0.0367, "mean_absolute_difference_as_percent_of_the_mean_size": 55.0, "mean_absolute_difference_in_changes_between_members_as_percent_of_their_mean_size": 86.9}, "CCSD(T) on a cluster against r²SCAN+rVV10": {"on_each_member's_sign": {"agree": 1, "disagree": 0, "too_close_to_tell": 1}, "on_each_pair's_order": {"agree": 1, "disagree": 0}, "mean_difference": 0.085, "mean_absolute_difference_as_percent_of_the_mean_size": 22.4, "mean_absolute_difference_in_changes_between_members_as_percent_of_their_mean_size": 12.9}, "ωB97M-V on a cluster against r²SCAN+rVV10": {"on_each_member's_sign": {"agree": 1, "disagree": 0, "too_close_to_tell": 1}, "on_each_pair's_order": {"agree": 1, "disagree": 0}, "mean_difference": 0.06, "mean_absolute_difference_as_percent_of_the_mean_size": 15.8, "mean_absolute_difference_in_changes_between_members_as_percent_of_their_mean_size": 8.6}}}]}